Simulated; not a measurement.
{"formula": "BaSrAu3", "space_group": "Cmcm", "property": "relaxed structure and formation energy", "method": {"name": "r²SCAN", "program": "our DFT code", "known_error": "On alloys and other crystals with few anions or none in our tests, it missed measured formation enthalpies by 0.05 eV per atom and volumes by 1.5% on average. Its competing phases and elements may have used any of our builds. Put on one zero, their energies agreed within 0.13 meV per atom in nine of ten, but about one magnetic run in fifty ended in another state."}, "notes": ["A learned potential took the relaxation's first steps, and DFT finished it. No distortion of lower symmetry was looked for, except any that an order of spins or orbitals brings, so the crystal may be unstable against one.", "The values with spin–orbit coupling rest on a further run, with no atom moved. All the others leave it out. In our tests on six compounds, our DFT code and VASP differed by 0.01 eV per atom on average in the coupling's effect on the formation energy.", "The hull is built from a list of measured and predicted phases of these elements, in the same method. Most of those were relaxed by a learned potential and then loosely by DFT, which in a few left the potential's cell as it was.", "In our tests the cohesive energies of 22 transition metals missed by 0.4 eV per atom on average, and a compound carries its elements' errors in proportion.", "The states at the Fermi level are averaged over about 0.1 eV.", "A label such as Au1 counts that element's sites, in the structure's order.", "The formation energy is relative to bcc Ba, fcc Sr (ferromagnetic in r²SCAN, unlike the real metal; the moments lower that metal by about 8 meV per Sr atom) and fcc Au.", "Our list of phases has no other structure of this formula, so none was compared."], "structure": {"cell": {"a": 4.245, "b": 29.002, "c": 4.706}, "sites": [["Ba", "4c", 0, 0.0724, 0.25], ["Sr", "4c", 0, 0.7956, 0.25], ["Au", "4c", 0, 0.3776, 0.25], ["Au", "4c", 0, 0.4742, 0.25], ["Au", "4c", 0, 0.6814, 0.25]], "relaxed_in": "r²SCAN", "before_relaxation": {"source": "a calculated one from the Alexandria database", "space_group": "Cmcm", "cell": {"a": 4.309, "b": 29.368, "c": 4.724}, "sites": [["Ba", "4c", 0, 0.0724, 0.25], ["Sr", "4c", 0, 0.7953, 0.25], ["Au", "4c", 0, 0.3773, 0.25], ["Au", "4c", 0, 0.4739, 0.25], ["Au", "4c", 0, 0.6825, 0.25]]}}, "values": {"formation_energy_eV_per_atom": -0.818, "energy_above_hull_meV_per_atom": 6, "cohesive_energy_eV_per_atom": 3.64, "band_gap_eV": 0.0, "states_at_fermi_level_per_eV_per_atom": 0.41, "unenhanced_sommerfeld_coefficient_mJ_per_K2_per_mol_of_atoms": 0.97, "density_g_per_cm3": 9.35, "volume_Å3_per_atom": 28.97, "magnetic_order": "none", "formation_energy_with_spin_orbit_eV_per_atom": -0.804, "band_gap_with_spin_orbit_eV": 0.0, "states_at_fermi_level_with_spin_orbit_per_eV_per_atom": 0.46, "dimensions_of_bonding": 3, "is_polar": false, "nearest_neighbours_Å": {"Au–Au": 2.79, "Sr–Au": 3.19, "Ba–Au": 3.45}, "neighbours": {"Ba": "12 Au at 3.45 to 3.81 Å", "Sr": "7 Au (2 at 3.19, 4 at 3.24 and 1 at 3.31 Å)", "Au1": "3 Au (1 at 2.80 and 2 at 2.91 Å), 2 Sr at 3.19 Å and 4 Ba at 3.48 Å", "Au2": "3 Au (2 at 2.79 and 1 at 2.80 Å) and 6 Ba (4 at 3.45 and 2 at 3.55 Å)", "Au3": "2 Au at 2.91 Å (108° apart), 5 Sr (4 at 3.24 and 1 at 3.31 Å) and 2 Ba at 3.81 Å"}, "lowest_mixture_of_other_formulas": [{"formula": "BaSr2Au4", "space_group": "Immm", "share_of_atoms": 0.7, "formation_energy_eV_per_atom": -0.827, "structure_is_by_analogy": true}, {"formula": "BaAu2", "space_group": "P6/mmm", "share_of_atoms": 0.3, "formation_energy_eV_per_atom": -0.816, "structure_is_from": "the Materials Project"}], "energy_above_that_mixture_meV_per_atom": 6}, "notes_on_the_results": {"notes": ["The relaxed crystal is itself among the listed phases, one from Alexandria.", "No lower state came from starting with parallel spins."]}, "run_times": {"relaxation_and_ground_state": ["The learned potential PET-MAD, first guess at the structure, which DFT may not use (10 atoms): 8 s on 4 vCPUs (AMD EPYC).", "Our DFT code, r²SCAN single point, 4 runs (10 atoms): from 14 s (120 k-points, light settings) to 27 s (120 k-points, spin-polarised, light settings) on 4 vCPUs (AMD EPYC), summing to 82 s.", "Our DFT code, r²SCAN single point (10 atoms, 432 k-points): 13 s on 16 vCPUs (AMD EPYC).", "Our DFT code, r²SCAN relaxation, 2 runs (10 atoms): 11 s (432 k-points, 4 steps) and 13 s (160 k-points, 5 steps) on 16 vCPUs (AMD EPYC).", "Our DFT code, r²SCAN single point with band energies (10 atoms, 243 k-points, bands at 177 k-points): 12 s on 16 vCPUs (AMD EPYC).", "Our DFT code, r²SCAN single point with density of states (10 atoms, 100 k-points, 800-point k-mesh for the density of states): 20 s on 16 vCPUs (AMD EPYC).", "Our DFT code, r²SCAN+SOC single point with density of states (10 atoms, 100 k-points, 800-point k-mesh for the density of states): 61 s on 16 vCPUs (AMD EPYC).", "Together these used 41 vCPU-minutes."]}}